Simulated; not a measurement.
{"formula": "BeSnAsP", "space_group": "I2_12_12_1", "property": "point defect", "of": {"defect": "Sn vacancy"}, "method": {"name": "HSE06 supercell at one k-point, with the atoms held where r²SCAN left them after a search in PBEsol, and corrected for its size", "program": "VASP 6.6.1, with our DFT code for the band gap and the permittivities, and pydefect 0.10.1 for the correction"}, "notes": ["Charges from +2 to −4 were calculated, in a supercell of 48 atoms whose images lie 10.3 Å apart. There, at one mean-value k-point, away from Γ, VASP relaxed 47 defect structures with PBEsol, and then, with r²SCAN, the best at each charge that the defect held. A relaxation stops, often at its first step in the second functional, once it is predicted to gain under 4 meV more in the first or 8 meV in the second, and that gain is counted. One that runs out of steps may have up to 50 meV left. The size correction (after Kumagai and Oba) uses a static permittivity of 12.4 to 12.6 by axis.", "At a charge of −2 or above, the vacancy's holes can bond the anions around it in many ways. So further starting structures brought those anions together, or moved one towards the empty site. The most promising new structures, if any, were also relaxed in r²SCAN, and count where it finds them clearly lower. A still lower one isn't ruled out."], "caution": "Some of these results are doubtful; see the notes after them.", "values": {"host_band_gap_eV": 1.38, "stable_charges": [1, 0], "transition_levels": [{"charges": "+1/0", "above_valence_band_eV": 0.16, "below_conduction_band_eV": 1.22}]}, "structure": {"cell": {"a": 5.509, "b": 5.508, "c": 11.087}, "sites": [["Be", "4c", 0, 0.25, 0.1321], ["Sn", "4c", 0, 0.25, 0.6268], ["As", "4b", 0.25, 0.443, 0], ["P", "4a", 0.2026, 0, 0.25]], "relaxed_in": "r²SCAN", "starting_structure": "a calculated one from the Open Quantum Materials Database"}, "ground_state": {"method": "r²SCAN", "program": "our DFT code", "energy_above_hull_meV_per_atom": 8, "magnetic_order": "none"}, "notes_on_the_results": {"notes": ["VASP then ran HSE06 on five of the defect's structures and on the perfect cell, with the atoms held. Those are the states that were stable in r²SCAN or might become so, and the hybrid hasn't tested any other charge. The valence-band top is the perfect cell's highest level, moved by r²SCAN's step from its k-point to the true top, and the gap of 1.4 eV is HSE06's by our DFT code. These values leave out spin–orbit coupling, which narrows the ground state's gap by 0.04 eV.", "As the Fermi level rises through the gap, the defect's charge goes from +1 to 0. (+1/0) lies 0.16 eV above the valence-band top and 1.22 eV below the conduction-band bottom. No negative state was found to be stable in the gap (though the crossing (0/−3) lies only 0.18 eV inside the conduction band).", "Counting from the valence-band top, the study from r²SCAN's energies, in the same gap, has (+1/0) at 0.16 eV.", "At a charge of 0, one As atom nearby moves 2.4 Å, into the empty site, and then has 2 P at 2.42 Å and 1 As at 2.51 Å. At a charge of +1, with one unpaired electron and 38% of the atoms' spin on one Sn, one As atom nearby moves 2.4 Å, into the empty site, and then has 2 P at 2.40 to 2.44 Å and 1 As at 2.50 Å.", "At a charge of 0 and +1 it has in effect become As on Sn's site beside a vacancy of As. No barrier to that change was calculated, so a plain vacancy may persist, with other levels. Only the nearest neighbours are listed, so longer bonds may be left out.", "The remaining notes are on the crystal's structure and ground state.", "At its size, the gap in r²SCAN is typically 20 to 40% too narrow, by our tests, and can be under half the real one."], "on_the_method": {"known_error": "This sort of defect wasn't checked systematically, but donors' levels deeper than 0.1 eV were 0.3 eV from measured ones on average, and anion vacancies' 0.5 eV."}}, "run_times": {"this_property": ["Our DFT code, r²SCAN single point (8 atoms, 48 k-points): 8 s on 4 vCPUs (AMD EPYC).", "Our DFT code, HSE06 single point with band energies (8 atoms, 5×5×5 k-mesh, bands at 4 k-points): 99 s on 16 vCPUs (AMD EPYC).", "Our DFT code, r²SCAN single point with band energies (8 atoms, 128 k-points, bands at 4 k-points): 10 s on 4 vCPUs (AMD EPYC).", "Our DFT code, r²SCAN DFPT Γ-point phonons, permittivity and Born charges with their ground state (8 atoms, 128 k-points, 432-point k-mesh for the density and further k-points of its own for the field's response): 3.2 min on 16 vCPUs (AMD EPYC).", "pydefect, finite-size charge corrections, 49 runs: 1 to 3 s each on 4 vCPUs, summing to 1.8 min.", "Its runs, timed or not, include those on the perfect crystal, and the semilocal search for the defect's structures."]}}